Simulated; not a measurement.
{"material": "amorphous SiO₂/largely crystalline HfO₂ with an oxide layer of 75% B and 25% Nb", "family": "dipole layers between amorphous silica and largely crystalline hafnia", "design": {"dopant": "Nb", "codopant": "B", "share": 75}, "added_cations_1e14_per_cm2": {"B": 5.44, "Nb": 1.81}, "method": "Learned potentials made this structure. NEP89 quenched the two films, and PET-MAD relaxed them, and then, with every mass set to 25 u, melted the middle of the stack at 5000 K, held it at 3200 K for 4.5 ps, cooled it to 1400 K in 9 ps and then to 100 K, and relaxed it. r²SCAN at 500 eV (PAW, Γ point, dipole correction) then relaxed it for up to 12 steps, towards 0.12 eV/Å. Atoms tagged 0 stayed where the potentials put them, and those tagged 2 moved as one body. The undoped stacks' and crystalline oxides' values were calculated beforehand in the DFT code, with the same PAW files. A threshold shift is the vacuum step of a blank, which is the same stack with a layer of HfO₂, less this stack's.", "check_against_measurements": "This method missed its check: for six elements, differences between mean shifts were 0.32 V off, where 0.25 was allowed and predicting no change gives 0.44. That supports a large change's direction, and not its size. The other quantities are unchecked. No measured shift was compared for B. No measured shift was compared for Nb.", "limits": "There is no silicon channel, gate metal or fixed charge, and the layer was put at the interface by hand. The potentials have no explicit long-range electrostatics. PET-MAD's energies favour large dipoles more than r²SCAN's do, so it probably exaggerates differences between layers. The slab's free faces can set its gap. The melt's height is fixed by an assumed volume for each oxide, which the added thickness mostly repeats.", "note": "This is one small glass. Its step scatters from glass to glass by 0.6 to 1.2 V, depending on the layer, so only the mean of many is a prediction. A state's shares are as the DFT code divides it among the atoms, and another division would give other shares.", "zero_of_the_shifts": "The blank only adds HfO₂ to HfO₂, which should shift nothing, yet its vacuum step lies 0.26 ± 0.05 V from that of the stack with no layer, for an unknown cause. So the zero of these shifts is unsure by about that much, and those from the blank were mostly more negative than the measured ones. This layer's mean shift is negative from the blank and positive from the stack with no layer, so the calculation doesn't show which way it moves a threshold.", "threshold_shift_of_all_cells_V": {"mean": -0.099, "standard_error": 0.079, "cells": 126, "mean_from_the_stack_with_no_layer": 0.168}, "r2SCAN": {"vacuum_step_hafnia_less_silica_eV": -0.947, "slab_gap_eV": 2.951, "highest_filled_state_shares": {"O": 0.94, "Si": 0.0, "Hf": 0.06, "B": 0.0, "Nb": 0.0}, "lowest_empty_state_shares": {"O": 0.34, "Si": 0.01, "Hf": 0.03, "B": 0.01, "Nb": 0.62}, "threshold_shift_V": -0.728, "largest_force_left_eV_per_angstrom": 0.062, "dopants": {"B": {"effective_coordination_number": 2.96, "oxygen_bond_angstrom": 1.367, "share_of_its_oxygens_on_Si": 0.29, "share_of_its_oxygens_on_Hf": 0.59}, "Nb": {"effective_coordination_number": 4.3, "oxygen_bond_angstrom": 1.899, "share_of_its_oxygens_on_Si": 0.3, "share_of_its_oxygens_on_Hf": 0.7}}, "Si_O_Si_bridges": 44, "oxygens_on_one_Si": 8, "O_O_bonds": 0}, "structure_from_the_learned_potentials": {"cell_angstrom": [10.5, 10.5, 29.0], "elements": "O O O Si O O O Si Si Si O O O O Si O O O O O O O O O O Si Si O O O Si Si O Si O O Si O O O Si Si Si O Si O O Si O O O O O O O O Si O Si O O Si Si O Si O Si Si O Si O O O Hf O O Hf O O Hf O O O Hf O O Hf Hf Hf O O Hf Hf O O O Hf Hf O O O O O O O Hf O Hf Hf Hf O O O O O O O Hf O O Hf O O Hf O Hf O O O Hf Hf O Hf O O O O O O O O Hf Hf O O O O O O B B O O B B O O O O O Nb O O B B Nb", "tags": "1001110110101101100000101001101011100010000010100111001000101100001101112212211111121222211122112122221221111212122211112211211111112121122221211111111111111111111111", "positions_angstrom": [[6.422, 10.275, 12.273], [8.244, 7.063, 5.161], [1.873, 1.411, 6.98], [0.867, 7.119, 13.946], [1.216, 6.556, 15.453], [2.398, 6.05, 10.183], [1.326, 9.439, 7.249], [7.265, 6.494, 10.854], [0.126, 3.051, 9.423], [7.905, 9.722, 8.456], [2.15, 0.627, 14.419], [9.821, 8.393, 6.439], [6.369, 7.838, 10.957], [9.829, 6.677, 13.739], [4.308, 3.884, 6.369], [2.264, 9.741, 12.115], [5.375, 2.31, 12.287], [9.495, 9.501, 8.786], [7.973, 9.884, 5.245], [5.726, 4.216, 5.646], [7.394, 2.097, 5.513], [3.8, 10.243, 7.474], [0.008, 0.541, 12.821], [7.485, 3.846, 7.562], [7.531, 5.984, 9.345], [7.238, 3.66, 5.95], [0.405, 1.994, 6.729], [1.768, 6.422, 12.783], [8.654, 6.746, 11.669], [1.698, 5.361, 7.716], [6.703, 1.354, 12.525], [2.68, 9.256, 8.097], [4.317, 3.751, 10.395], [3.084, 10.399, 10.901], [1.769, 3.395, 9.292], [7.784, 0.582, 7.575], [1.443, 4.853, 6.185], [3.001, 4.612, 5.675], [3.117, 1.483, 11.353], [8.394, 4.509, 5.171], [8.338, 4.94, 8.42], [3.43, 1.327, 7.37], [1.965, 6.646, 8.655], [0.536, 7.417, 8.712], [6.08, 9.414, 10.939], [4.382, 4.26, 7.973], [9.524, 4.261, 9.359], [0.031, 8.687, 7.842], [7.431, 8.528, 7.418], [2.304, 9.904, 9.56], [5.607, 4.973, 13.668], [4.531, 9.729, 10.677], [0.649, 3.451, 6.092], [0.347, 5.81, 5.382], [7.005, 9.964, 9.739], [4.195, 2.248, 6.282], [9.213, 5.822, 5.697], [9.158, 5.789, 7.324], [3.928, 2.855, 11.69], [9.852, 1.128, 5.849], [7.068, 1.573, 14.109], [1.318, 10.186, 13.342], [8.248, 0.815, 6.022], [3.086, 7.684, 8.036], [8.273, 8.459, 6.002], [10.147, 2.132, 8.125], [2.795, 5.65, 11.782], [3.441, 3.458, 9.088], [3.798, 1.894, 8.842], [9.664, 1.828, 12.215], [0.924, 8.749, 13.988], [6.431, 5.314, 11.557], [9.122, 1.08, 21.563], [5.199, 9.916, 22.264], [8.291, 4.853, 15.308], [3.925, 2.774, 23.462], [5.398, 6.237, 21.952], [6.832, 7.22, 17.798], [9.387, 8.057, 21.007], [2.789, 4.813, 19.659], [7.12, 6.952, 20.836], [0.456, 2.556, 20.008], [3.832, 4.838, 15.201], [2.818, 7.799, 23.208], [9.445, 6.656, 17.378], [1.03, 4.45, 21.769], [5.292, 2.703, 21.921], [7.752, 1.037, 23.1], [0.361, 6.446, 21.751], [6.888, 2.649, 16.264], [6.659, 9.412, 16.016], [6.03, 9.314, 18.317], [2.578, 4.452, 23.071], [3.379, 9.754, 23.657], [8.936, 3.821, 21.258], [9.772, 5.894, 20.019], [10.46, 2.648, 22.028], [1.766, 1.231, 19.235], [5.998, 8.185, 22.753], [6.847, 6.024, 23.449], [3.784, 4.357, 21.426], [6.313, 4.422, 21.544], [4.287, 6.214, 12.092], [8.712, 9.558, 23.062], [1.124, 8.394, 22.299], [9.177, 0.442, 18.245], [4.52, 6.083, 19.659], [5.916, 0.837, 15.721], [9.496, 3.996, 19.327], [7.973, 7.658, 22.623], [7.539, 7.06, 13.777], [9.121, 2.706, 23.581], [1.526, 7.822, 18.17], [1.447, 2.782, 23.634], [1.549, 6.208, 23.512], [1.102, 0.791, 22.093], [0.067, 10.342, 19.559], [8.376, 7.117, 19.291], [8.548, 0.288, 16.315], [7.715, 4.67, 18.673], [10.21, 9.887, 21.5], [3.852, 7.827, 21.55], [5.346, 2.713, 19.864], [6.512, 2.952, 18.43], [6.136, 0.094, 23.839], [5.015, 6.166, 17.687], [8.073, 9.288, 18.788], [8.42, 2.126, 18.834], [2.684, 10.032, 19.492], [3.248, 8.183, 19.572], [3.287, 3.577, 16.638], [5.721, 6.214, 15.68], [7.884, 4.35, 22.947], [5.252, 9.257, 20.07], [6.415, 0.975, 21.535], [1.98, 6.511, 20.336], [9.688, 2.725, 16.403], [6.646, 2.789, 23.43], [9.277, 6.083, 22.959], [3.802, 0.977, 21.586], [4.003, 6.065, 23.47], [7.8, 6.784, 15.754], [2.678, 1.173, 23.232], [0.632, 1.258, 17.484], [2.888, 4.025, 12.292], [4.469, 10.418, 14.601], [2.954, 5.529, 17.65], [1.478, 3.028, 16.045], [3.919, 1.806, 15.725], [5.426, 5.525, 12.438], [8.061, 9.552, 15.967], [10.458, 2.359, 10.895], [4.354, 8.143, 17.828], [5.013, 5.353, 14.833], [0.501, 2.34, 16.598], [9.443, 2.836, 13.504], [5.909, 0.762, 17.769], [0.728, 4.727, 18.349], [5.114, 4.134, 17.506], [8.826, 8.507, 15.701], [0.854, 6.395, 17.326], [2.812, 2.876, 18.616], [8.103, 1.624, 11.73], [8.654, 6.856, 13.042], [3.443, 0.746, 14.873], [8.372, 3.063, 15.108]]}, "structure_after_r2SCAN": {"cell_angstrom": [10.5, 10.5, 29.0], "elements": "O O O Si O O O Si Si Si O O O O Si O O O O O O O O O O Si Si O O O Si Si O Si O O Si O O O Si Si Si O Si O O Si O O O O O O O O Si O Si O O Si Si O Si O Si Si O Si O O O Hf O O Hf O O Hf O O O Hf O O Hf Hf Hf O O Hf Hf O O O Hf Hf O O O O O O O Hf O Hf Hf Hf O O O O O O O Hf O O Hf O O Hf O Hf O O O Hf Hf O Hf O O O O O O O O Hf Hf O O O O O O B B O O B B O O O O O Nb O O B B Nb", "tags": "1001110110101101100000101001101011100010000010100111001000101100001101112212211111121222211122112122221221111212122211112211211111112121122221211111111111111111111111", "positions_angstrom": [[6.402, 10.196, 12.232], [8.244, 7.063, 5.161], [1.873, 1.411, 6.98], [0.698, 7.034, 13.856], [0.995, 6.438, 15.353], [2.377, 6.036, 10.168], [1.326, 9.439, 7.249], [7.123, 6.486, 10.785], [0.106, 3.05, 9.428], [7.905, 9.722, 8.456], [1.956, 0.515, 14.39], [9.821, 8.393, 6.439], [6.173, 7.793, 10.837], [9.667, 6.612, 13.624], [4.308, 3.884, 6.369], [2.191, 9.685, 12.086], [5.294, 2.224, 12.169], [9.495, 9.501, 8.786], [7.973, 9.884, 5.245], [5.726, 4.216, 5.646], [7.394, 2.097, 5.513], [3.8, 10.243, 7.474], [-0.115, 0.45, 12.714], [7.485, 3.846, 7.562], [7.456, 5.953, 9.302], [7.238, 3.66, 5.95], [0.405, 1.994, 6.729], [1.647, 6.361, 12.724], [8.489, 6.823, 11.596], [1.698, 5.361, 7.716], [6.62, 1.292, 12.432], [2.68, 9.256, 8.097], [4.264, 3.75, 10.394], [3.007, 10.39, 10.897], [1.748, 3.391, 9.289], [7.784, 0.582, 7.575], [1.443, 4.853, 6.185], [3.001, 4.612, 5.675], [2.988, 1.472, 11.333], [8.394, 4.509, 5.171], [8.338, 4.94, 8.42], [3.43, 1.327, 7.37], [1.965, 6.646, 8.655], [0.536, 7.417, 8.712], [6.005, 9.385, 10.885], [4.382, 4.26, 7.973], [9.52, 4.272, 9.359], [0.031, 8.687, 7.842], [7.431, 8.528, 7.418], [2.255, 9.906, 9.542], [5.471, 4.788, 13.603], [4.477, 9.791, 10.643], [0.649, 3.451, 6.092], [0.347, 5.81, 5.382], [6.981, 9.93, 9.724], [4.195, 2.248, 6.282], [9.213, 5.822, 5.697], [9.158, 5.789, 7.324], [3.84, 2.818, 11.655], [9.852, 1.128, 5.849], [6.93, 1.528, 14.014], [1.177, 10.096, 13.27], [8.248, 0.815, 6.022], [3.086, 7.684, 8.036], [8.273, 8.459, 6.002], [10.147, 2.132, 8.125], [2.722, 5.608, 11.767], [3.418, 3.458, 9.073], [3.798, 1.894, 8.842], [9.57, 1.781, 12.18], [0.763, 8.66, 13.895], [6.353, 5.293, 11.535], [8.692, 1.0, 21.433], [4.768, 9.836, 22.134], [8.076, 4.787, 15.179], [3.494, 2.694, 23.332], [4.968, 6.157, 21.822], [6.494, 7.13, 17.716], [8.976, 7.976, 20.879], [2.37, 4.716, 19.531], [6.721, 6.861, 20.698], [0.064, 2.469, 19.882], [3.633, 4.628, 15.077], [2.388, 7.719, 23.078], [9.118, 6.476, 17.252], [0.6, 4.37, 21.639], [4.862, 2.624, 21.791], [7.322, 0.957, 22.97], [-0.07, 6.366, 21.621], [6.607, 2.608, 16.14], [6.339, 9.255, 15.869], [5.671, 9.203, 18.2], [2.148, 4.373, 22.941], [2.949, 9.674, 23.527], [8.512, 3.737, 21.114], [9.366, 5.792, 19.898], [10.029, 2.568, 21.898], [1.411, 1.13, 19.169], [5.567, 8.105, 22.623], [6.416, 5.944, 23.319], [3.354, 4.277, 21.296], [5.882, 4.342, 21.414], [4.207, 6.166, 12.116], [8.282, 9.478, 22.932], [0.693, 8.314, 22.169], [8.846, 0.36, 18.096], [4.124, 5.997, 19.548], [5.741, 0.755, 15.594], [9.109, 3.9, 19.188], [7.543, 7.578, 22.493], [7.368, 7.004, 13.719], [8.69, 2.627, 23.451], [1.187, 7.715, 18.024], [1.017, 2.703, 23.504], [1.118, 6.128, 23.382], [0.672, 0.711, 21.963], [-0.308, 10.256, 19.448], [8.012, 7.055, 19.196], [8.112, 0.242, 16.156], [7.319, 4.519, 18.526], [9.779, 9.807, 21.37], [3.421, 7.747, 21.42], [4.95, 2.603, 19.745], [6.142, 2.8, 18.329], [5.705, 0.014, 23.709], [4.7, 6.039, 17.609], [7.73, 9.214, 18.648], [8.051, 1.98, 18.75], [2.323, 9.917, 19.34], [2.874, 8.067, 19.425], [2.969, 3.44, 16.538], [5.486, 6.029, 15.614], [7.454, 4.27, 22.817], [4.891, 9.145, 19.943], [5.985, 0.896, 21.405], [1.573, 6.424, 20.217], [9.374, 2.674, 16.452], [6.215, 2.709, 23.3], [8.846, 6.003, 22.829], [3.371, 0.898, 21.456], [3.573, 5.985, 23.34], [7.53, 6.692, 15.704], [2.247, 1.093, 23.102], [0.326, 1.124, 17.377], [2.798, 3.981, 12.255], [4.329, 10.49, 14.326], [2.609, 5.413, 17.507], [1.155, 2.903, 15.931], [3.684, 1.662, 15.722], [5.34, 5.449, 12.42], [7.73, 9.445, 15.86], [10.396, 2.368, 10.901], [4.021, 8.014, 17.695], [4.822, 5.151, 14.757], [0.191, 2.237, 16.539], [9.323, 2.714, 13.52], [5.597, 0.653, 17.635], [0.401, 4.638, 18.278], [4.754, 4.006, 17.438], [8.568, 8.435, 15.694], [0.548, 6.269, 17.2], [2.431, 2.773, 18.51], [8.02, 1.601, 11.652], [8.485, 6.842, 12.973], [3.263, 0.691, 14.766], [8.143, 2.997, 15.045]]}, "run_times": ["melt and quench of 2 cells with the learned potential PET-MAD, 64 runs (166 atoms): 2,622 to 7,358 s each on 4 vCPUs (AMD EPYC, Intel Xeon).", "r²SCAN relaxation, 128 runs (166 atoms): 108 to 1,376 s each on 16 vCPUs (AMD EPYC, Intel Xeon).", "HSE06 single point, 4 runs (166 atoms): 600 to 848 s each on 16 vCPUs (AMD EPYC, Intel Xeon)."]}